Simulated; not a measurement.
{"formula": "NiS6F2", "space_group": "C2/m", "property": "one free layer's structure and bands, and the energy to peel it off the crystal", "method": {"name": "r²SCAN+rVV10, with HSE06 for the gap that is marked so", "program": "dft", "known_error": "Layers with moments or a Hubbard U are all but untested against measurement, and in our tests of r²SCAN+rVV10 on others its exfoliation energies lay within the wide scatter of measurements for three crystals and 35% under the one measurement for a fourth, the gaps of 11 monolayers were on average a fifth narrower than tunnelling spectra give on a substrate (which itself narrows them), and the ionisation energies of three dichalcogenides were within 0.15 eV of the usual values on a substrate, so that with the narrow gaps their affinities came out 0.4 to 0.6 eV too large, while wide-gap BN's ionisation energy was 1.5 eV too small. Those tests were all without HSE06."}, "notes": ["Energies are for each Å² that the layer has in the crystal.", "The gap is called direct or indirect in the zone of the layer's magnetic cell.", "Here k is in the reciprocal vectors of the layer's cell.", "The layer's values leave out spin–orbit coupling.", "The free layer keeps the order of spins that it has within the crystal, and no other was tried.", "The shortest contact between the crystal's layers is S–F.", "The layer was relaxed with about 14 Å of vacuum between its images, keeping its symmetry, and wasn't tested for distortions or unstable vibrations. Its cell is converged to about 0.3% by its stress, with any steps made between relaxations in fixed cells.", "The space group and the ground state are the bulk crystal's, as are the sizes of the errors in the later notes, though their warnings about the method hold for the layer too.", "The remaining notes are on the crystal's structure and ground state.", "Without a U, the gap in r²SCAN+rVV10 of a compound with moments on an open d shell can be several times too narrow.", "r²SCAN+rVV10 can choose the wrong magnetic order, or give one to a crystal that really has none."], "caution": "Some of these results are doubtful; see the notes after them.", "values": {"exfoliation_energy_meV_per_Å2": 22.9, "exfoliation_energy_meV_per_atom": 74, "layer_band_gap_eV": 1.8, "layer_gap_is_direct": null, "layer_least_direct_gap_eV": 1.84, "layer_least_direct_gap_at": "a point near k = (0.4, 0.24)", "layer_band_gap_hse06_eV": 2.75, "layer_ionisation_energy_eV": 5.95, "layer_electron_affinity_eV": 4.14, "layer_magnetic_order": "antiferromagnetic", "layer_thickness_between_outermost_nuclei_Å": 3.36, "layer_strain_when_freed_percent": {"least": -4.6, "greatest": 0.6}, "layer_spacing_in_the_crystal_Å": 5.35, "shortest_contact_between_layers_Å": 2.97}, "structure": {"free_layer": {"layer_group_in_its_standard_setting": "p112/m", "cell": {"a": 6.974, "b": 8.53, "gamma": 110.62}, "columns": ["element", "x", "y", "height_Å", "moment_within_its_sphere_μB"], "atoms": [["Ni", 0.0, 0.0, 0.0, 1.61], ["Ni", 0.5, 0.0, 0.0, -1.61], ["S", 0.2475, 0.3779, -1.682, -0.01], ["S", 0.2525, 0.6221, -1.682, 0.01], ["S", 0.7475, 0.3779, -1.682, 0.01], ["S", 0.7525, 0.6221, -1.682, -0.01], ["S", 0.0688, 0.2847, 0.0, 0.03], ["S", 0.4312, 0.7153, 0.0, -0.03], ["S", 0.5688, 0.2847, 0.0, -0.03], ["S", 0.9312, 0.7153, 0.0, 0.03], ["S", 0.2475, 0.3779, 1.682, -0.01], ["S", 0.2525, 0.6221, 1.682, 0.01], ["S", 0.7475, 0.3779, 1.682, 0.01], ["S", 0.7525, 0.6221, 1.682, -0.01], ["F", 0.25, 0.0, -1.202, 0.0], ["F", 0.75, 0.0, -1.202, 0.0], ["F", 0.25, 0.0, 1.202, 0.0], ["F", 0.75, 0.0, 1.202, 0.0]], "relaxed_in": "r²SCAN+rVV10"}, "bulk_crystal": {"cell": {"a": 8.356, "b": 10.704, "c": 3.475, "beta": 92.2}, "sites": [["Ni", "2a", 0, 0, 0], ["S", "4i", 0.2809, 0, 0.1286], ["S", "8j", 0.1111, 0.3466, 0.1308], ["F", "4h", 0, 0.1131, 0.5]], "relaxed_in": "r²SCAN+rVV10", "starting_structure": "a calculated one from the Alexandria database"}}, "ground_state": {"method": "r²SCAN+rVV10", "program": "dft", "energy_above_hull_meV_per_atom": 212, "magnetic_order": "antiferromagnetic"}, "notes_on_the_results": {"notes": ["The layer's gap comes out indirect, with its valence top at a point near k = (0.41, −0.56) and its conduction bottom at k = (0.5, 0), but by under 0.1 eV, too little for the method to settle.", "In HSE06, by the DFT code, at the same positions and without spin–orbit coupling, the layer's gap is 2.75 eV. The crystal's gap in HSE06 is 2.34 eV.", "The cell given is the layer's magnetic one, with 2 times the area of its chemical cell."]}, "run_times": {"this_property": ["r²SCAN+rVV10 single point, 5 runs (18 atoms, spin-polarised): from 8 s (60 k-points) to 11 s (12 k-points, cell with vacuum) on 16 vCPUs (AMD EPYC), summing to 45 s.", "r²SCAN+rVV10 relaxation in a fixed cell, 7 runs (18 atoms, 12 k-points, spin-polarised, cell with vacuum): from 13 s to 25 s (both of those: 6 steps) on 16 vCPUs (AMD EPYC), summing to 2.2 min.", "r²SCAN+rVV10 single point with band energies, 3 runs (18 atoms, 12 k-points, spin-polarised, cell with vacuum): from 21 s (bands at 30 k-points) to 31 s (bands at 45 k-points) on 16 vCPUs (AMD EPYC), summing to 80 s.", "HSE06 single point with band energies (18 atoms, 6 k-points, bands at 3 k-points, spin-polarised, cell with vacuum): 22 s on 32 vCPUs (AMD EPYC).", "HSE06 single point with band energies (18 atoms, 3×3×3 k-mesh, bands at 5 k-points, spin-polarised): 36 s on 16 vCPUs (AMD EPYC).", "Together these used 90 vCPU-minutes."]}}